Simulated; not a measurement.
{"formula": "CdZnS2", "space_group": "Pna2_1", "property": "point defect", "of": {"defect": "Cd on Zn's site"}, "method": {"name": "HSE06 supercell at one k-point, with the atoms held where r²SCAN left them after a search in PBEsol, and corrected for its size", "program": "VASP 6.6.1, with our DFT code for the band gap and the permittivities, and pydefect 0.10.1 for the correction"}, "notes": ["Charges from +2 to −2 were calculated, in a supercell of 48 atoms whose images lie 9.5 Å apart. There, at one mean-value k-point, away from Γ, VASP relaxed 16 defect structures with PBEsol, and then, with r²SCAN, the best at each charge that the defect held. A relaxation stops, often at its first step in the second functional, once it is predicted to gain under 4 meV more in the first or 8 meV in the second, and that gain is counted. One that runs out of steps may have up to 50 meV left. The size correction (after Kumagai and Oba) uses a static permittivity of 8.6 to 9.2 by axis.", "VASP then ran HSE06 on one of the defect's structures and on the perfect cell, with the atoms held. Those are the states that were stable in r²SCAN or might become so, and the hybrid hasn't tested any other charge. The valence-band top is the perfect cell's highest level, moved by r²SCAN's step from its k-point to the true top, and the gap of 2.7 eV is HSE06's by our DFT code.", "An electron that might trap itself beside it wasn't sought. Only the nearest neighbours are listed, so longer bonds may be left out.", "The remaining notes are on the crystal's structure and ground state.", "The gap in r²SCAN is typically 20 to 30% too narrow, by our tests."], "caution": "Some of these results are doubtful; see the notes after them.", "structure": {"cell": {"a": 6.866, "b": 7.988, "c": 6.5}, "sites": [["Cd", "4a", 0.0876, 0.1235, 0], ["Zn", "4a", 0.0781, 0.6261, -0.0003], ["S", "4a", 0.0678, 0.6115, 0.6402], ["S", "4a", 0.097, 0.1386, 0.6083]], "relaxed_in": "r²SCAN", "starting_structure": "a calculated one from the Alexandria database"}, "values": {"host_band_gap_eV": 2.69, "stable_charges": [0], "transition_levels": []}, "ground_state": {"method": "r²SCAN", "program": "our DFT code", "energy_above_hull_meV_per_atom": 6, "magnetic_order": "none"}, "notes_on_the_results": {"notes": ["The defect is neutral at every Fermi level, with no level found in the gap. No positive state was found to be stable in the gap. No negative state was found to be stable in the gap.", "Counting from the valence-band top, the study from r²SCAN's energies, in the same gap, has no level in the gap.", "At a charge of 0, it has 4 S at 2.50 Å, where Zn had 4 S at 2.34 Å.", "HSE06 often makes so wide a gap too narrow, by a few tenths of an eV or, in the widest, by over 2 eV, so levels may lie further from one edge or both than is given, and one just inside the true gap may be missed."], "on_the_method": {"known_error": "This sort of defect wasn't checked systematically, but donors' levels deeper than 0.1 eV were 0.3 eV from measured ones on average, and anion vacancies' 0.5 eV."}}, "run_times": {"this_property": ["Our DFT code, r²SCAN single point (16 atoms, 36 k-points): 22 s on 4 vCPUs (AMD EPYC).", "Our DFT code, HSE06 single point (16 atoms, 36 k-points): 91 s on 16 vCPUs (AMD EPYC).", "Our DFT code, r²SCAN single point with band energies (16 atoms, 54 k-points, bands at 4 k-points): 28 s on 4 vCPUs (AMD EPYC).", "Our DFT code, r²SCAN DFPT Γ-point phonons, permittivity and Born charges with their ground state (16 atoms, 48 k-points, 150-point k-mesh for the density and further k-points of its own for the field's response): 2.8 min on 16 vCPUs (AMD EPYC).", "pydefect, finite-size charge corrections, 15 runs: 2 to 3 s each on 4 vCPUs (AMD EPYC), summing to 34 s.", "Its runs, timed or not, include those on the perfect crystal, and the semilocal search for the defect's structures."]}}